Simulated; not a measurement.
{"formula": "La2MoO6", "space_group": "I4_1/acd", "property": "point defect", "of": {"defect": "interstitial O"}, "method": {"name": "HSE06 supercell at one k-point, with the atoms held where r²SCAN left them after a search in PBEsol, and corrected for its size", "program": "VASP 6.6.1, with our DFT code for the band gap and the permittivities, and pydefect 0.10.1 for the correction", "known_error": "This sort of defect wasn't checked systematically, but donors' levels deeper than 0.1 eV were 0.3 eV from measured ones on average, and anion vacancies' 0.5 eV."}, "notes": ["Charges from +2 to −2 were calculated, in a supercell of 144 atoms whose images lie 11.6 Å apart. There, at one mean-value k-point, away from Γ, VASP relaxed 16 defect structures with PBEsol, and then, with r²SCAN, the best at each charge that the defect held. A relaxation stops, often at its first step in the second functional, once it is predicted to gain under 4 meV more in the first or 8 meV in the second, and that gain is counted. One that runs out of steps may have up to 50 meV left. The size correction (after Kumagai and Oba) uses a static permittivity of 13.6 to 15.5 by axis.", "Only its likeliest places were calculated, so a lower one may have been missed. Only the nearest neighbours are listed, so longer bonds may be left out.", "In such a compound of Mo, HSE06's gap may be too wide as well as too narrow, and the levels' depths err with it.", "The remaining notes are on the crystal's structure and ground state.", "In a wide-gap oxide of Ti, V, Nb, Ta, Mo or W, the gap in r²SCAN is typically 0 to 15% below the measured edge of absorption, by our tests."], "caution": "Some of these results are doubtful; see the notes after them.", "values": {"host_band_gap_eV": 4.0, "stable_charges": [2, 0, -2], "transition_levels": [{"charges": "+2/0", "above_valence_band_eV": 0.97, "below_conduction_band_eV": 3.03}, {"charges": "0/-2", "above_valence_band_eV": 2.4, "below_conduction_band_eV": 1.6}]}, "structure": {"origin_choice": 2, "cell": {"a": 5.8, "c": 32.116}, "sites": [["La", "16d", 0, 0.25, 0.0385], ["Mo", "8a", 0, 0.25, 0.375], ["O", "16e", 0.2439, 0, 0.25], ["O", "32g", 0.1667, 0.0816, 0.8398]], "relaxed_in": "r²SCAN", "starting_structure": "a calculated one from the Materials Project"}, "ground_state": {"method": "r²SCAN", "program": "our DFT code", "energy_above_hull_meV_per_atom": 0, "magnetic_order": "none"}, "notes_on_the_results": {"notes": ["VASP then ran HSE06 on five of the defect's structures and on the perfect cell, with the atoms held. Those are the states that were stable in r²SCAN or might become so, and the hybrid hasn't tested any other charge. The valence-band top is the perfect cell's highest level, moved by r²SCAN's step from its k-point to the true top, and the gap of 4.0 eV is HSE06's by our DFT code.", "As the Fermi level rises through the gap, the defect's charge goes from +2 to 0, then −2. (+2/0) lies 0.97 eV above the valence-band top and 3.03 eV below the conduction-band bottom. It takes more than one electron at once (negative U), and there the charge +1 lies 0.16 eV higher. (0/−2) lies 2.40 eV above the valence-band top and 1.60 eV below the conduction-band bottom. It takes more than one electron at once (negative U), and there the charge −1 lies 0.74 eV higher.", "Counting from the valence-band top, the study from r²SCAN's energies, in the same gap, has (+2/+1) at 0.90 eV; (+1/0) at 0.96 eV; (0/−2) at 2.19 eV.", "At a charge of −2, it has 1 Mo at 1.82 Å, and 2 O atoms have moved 1.2 Å away from it. At a charge of 0, it has 1 O at 1.49 Å. At a charge of +2, it has 2 O at 1.48 Å.", "At a charge of +2, HSE06 leaves a force of 1.3 eV/Å, net of any in the perfect cell, on an atom, so that state might gain up to some tenths of an eV by relaxing."]}, "run_times": {"this_property": ["Our DFT code, r²SCAN single point (36 atoms, 25 k-points): 23 s on 4 vCPUs (AMD EPYC).", "Our DFT code, HSE06 single point with band energies (36 atoms, 25 k-points, bands at 3 k-points): 5.9 min on 16 vCPUs (AMD EPYC).", "Our DFT code, r²SCAN single point with band energies (36 atoms, 49 k-points, bands at 4 k-points): 15 s on 16 vCPUs (AMD EPYC).", "Our DFT code, r²SCAN DFPT Γ-point phonons, permittivity and Born charges with their ground state (36 atoms, 25 k-points, further k-points of its own for the field's response): 2.3 min on 16 vCPUs (AMD EPYC).", "pydefect, finite-size charge corrections, 19 runs: 2 to 5 s each on 4 vCPUs, summing to 62 s.", "Its runs, timed or not, include those on the perfect crystal, and the semilocal search for the defect's structures."]}}